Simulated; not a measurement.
{"formula": "Cs2NaBiF6", "space_group": "Fm-3m", "property": "lattice thermal conductivity", "of": {"temperature_K": 600}, "method": {"name": "the phonons' Boltzmann equation with three-phonon, four-phonon and isotope scattering, and wave-like tunnelling between branches, on forces from r²SCAN", "program": "The DFT code, phono3py 4.13 and FourPhonon 1.3, with our own scripts for the force constants", "known_error": "In our tests near 300 K, some in PBEsol, crystals that were too anharmonic for this method or had imaginary modes came out at 0.3 to 4 times the measured value."}, "notes": ["Wavevectors q are in the reciprocal axes of the conventional cell.", "The vibrations are calculated without spin–orbit coupling, which can shift them with such heavy atoms.", "The remaining notes are on the crystal's structure and ground state.", "Without spin–orbit coupling, the gap in r²SCAN of a compound of Pb, Bi or Po can be far wider than the real one, as it is in PbTe and Bi₂Te₃.", "With spin–orbit coupling a gap in r²SCAN is usually too narrow, so it needn't be nearer the real one than the gap without."], "caution": "Some of these results are doubtful; see the notes after them.", "values": {"conductivity_W_per_m_K": null}, "structure": {"cell": {"a": 9.154}, "sites": [["Cs", "8c", 0.25, 0.25, 0.25], ["Na", "4a", 0, 0, 0], ["Bi", "4b", 0.5, 0.5, 0.5], ["F", "24e", 0.2524, 0, 0]], "relaxed_in": "r²SCAN", "starting_structure": "a measured one from the Crystallography Open Database"}, "ground_state": {"method": "r²SCAN", "program": "dft", "energy_above_hull_meV_per_atom": 0, "magnetic_order": "none"}, "notes_on_the_results": {"notes": ["The conductivity isn't settled, since in displacements as large as thermal motion's at 600 K the cubic forces are 40.8% of the harmonic ones, and we trust force constants of the lattice at rest only up to 30%. The fitted force constants give no imaginary phonon.", "Its phonons' widths are on average 38.3% of their frequencies, counting none as over 100%, where we trust this perturbation theory only up to 8%. Without four-phonon scattering, whose calculated rates are unsure once they are so high, the mean width would be 16.4%. The solution itself came to 0.50 W/(m K), as a mean over directions. That and the figures below may be far off, and count as no values. In our tests, crystals that were too anharmonic mostly came out at 0.4 to 0.9 times their measured conductivities, but CuI at 4 times. The force constants were fitted to the forces in 52 randomly displaced supercells, with Born charges found by perturbation theory with r²SCAN.", "The heat capacity is 2.12 MJ/(m³ K). In displacements as large as classical thermal motion's, the cubic forces are 41% of the harmonic ones. The strongest bonds set that figure, which says little of a loosely held atom. Over all the modes, most of which carry little heat, the phonons' widths are on average 38.3% of their frequencies, and would be 16.4% without four-phonon scattering. Four-phonon collisions make 28% of the scattering of those that carry the heat.", "Half of the heat is carried by phonons below 36 cm⁻¹, and nine tenths below 180, in a spectrum that reaches 450 and whose widest gap runs from 397 to 441. Half is carried by free paths of over 2.5 nm, in modes that hold 0.84% of the heat capacity. Half is carried by phonons that are faster than 1.8 km/s, and half by those that live longer than 1.3 ps. These medians follow whichever modes still carry the heat, so more scattering can raise them.", "By frequency, in steps of 50 cm⁻¹ from zero, the shares of the heat are 67, 12, 7, 5, 1 and 3%, with 4% above 300. By branch, counted from the lowest at each wavevector, the first 6 carry 21, 22, 27, 0, 1 and 1%, and the other 24 together 28%.", "These are the 8 modes with the largest shares of the heat on this mesh of 729 wavevectors, each with its number of equivalent wavevectors, its frequency, speed and lifetime, and their joint share: branch 3 at q = (1/9, 1/9, 1/9), ×8, 23 cm⁻¹, 3.2 km/s, 4.2 ps, 9.5%; branch 3 at q = (2/9, 0, 0), ×6, 27 cm⁻¹, 3.2 km/s, 3.2 ps, 5.2%; branch 1 at q = (1/9, 1/9, 1/9), ×8, 14 cm⁻¹, 1.9 km/s, 5.6 ps, 4.5%; branch 2 at q = (1/9, 1/9, 1/9), ×8, 14 cm⁻¹, 1.9 km/s, 5.6 ps, 4.5%; branch 3 at q = (1/3, 1/9, 1/9), ×24, 42 cm⁻¹, 2.6 km/s, 1.3 ps, 4.4%; branch 3 at q = (2/9, 2/9, 0), ×12, 37 cm⁻¹, 2.9 km/s, 1.8 ps, 3.8%; branch 2 at q = (1/3, 1/9, 1/9), ×24, 25 cm⁻¹, 1.7 km/s, 2.1 ps, 2.9%; branch 1 at q = (2/9, 0, 0), ×6, 15 cm⁻¹, 1.8 km/s, 5.6 ps, 2.7%. The modes nearest Γ also stand for the longer waves that the mesh misses, so their shares, and those of the lowest frequencies, depend on the mesh. The four-phonon rates are sampled at random, so the lifetime and share of a mode that is scattered mostly that way can be far off.", "It would be 23% higher without four-phonon scattering, the same with one isotope of each element, and the same by relaxation times, which treat every collision as resisting the flow. Tunnelling between modes gives 61% of it, or 0.31 W/(m K), which is left out of the shares of the heat above. Our own correction for the longest sound waves, which phono3py's mesh samples poorly, gives 6% of the conductivity. In grains of 100 nm, whose walls scatter every phonon, it is 0.49 W/(m K), or 98% as much. Of the heat in those grains, tunnelling aside, half is carried below 37 cm⁻¹ and nine tenths below 185, and the lowest three branches carry 68%. Tunnelling isn't calculated again for the mean values without four-phonon scattering, with one isotope of each element and in grains, but is held at 0.31 W/(m K).", "By the fitted force constants, the lowest optical mode at Γ is 65 cm⁻¹, with 100% of its kinetic energy on F; and the lowest mode of the waves that double the cell, at L, is 42 cm⁻¹, moving the atoms mostly across the wavevector, with 58% of its kinetic energy on Cs, 27% on Bi and 14% on F.", "At 600 K its phonons are strongly damped. Heat then also shifts their frequencies, which is left out, and can change the value by a third or more.", "A separate calculation of its harmonic spectrum, by frozen waves, found no imaginary mode at its own wavevectors."]}, "run_times": {"this_property": ["Drawing of randomly displaced supercells: 1 s on 4 vCPUs (Intel Xeon).", "r²SCAN single point, 46 runs: from 11 s (30 atoms, 4 k-points) to 33 s (40 atoms, 2×2×2 k-mesh) on 4 vCPUs (AMD EPYC), summing to 17 min.", "r²SCAN single point, 10 runs (50 atoms): from 8 s (2×2×2 k-mesh) to 18 s (12 k-points) on 16 vCPUs (AMD EPYC), summing to 2.0 min.", "r²SCAN DFPT permittivity and Born charges with their ground state (10 atoms, 4×4×4 k-mesh, further k-points of its own for the field's response): 18 s on 4 vCPUs (AMD EPYC).", "phono3py and FourPhonon, phonon Boltzmann transport with three-phonon scattering and randomly sampled four-phonon processes, after a fit of force constants to given forces (10 atoms, 729 three-phonon q-points): 2.3 min on 16 vCPUs (Intel Xeon).", "Together these used 2.3 vCPU-hours."]}}